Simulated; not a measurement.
{"formula": "Tl2AgCrBr6", "space_group": "P2_1/c", "property": "electric field gradients and quadrupole couplings", "method": {"name": "r²SCAN+U+rVV10 (U = 1 eV on Cr)", "program": "dft", "known_error": "In our tests on 74 crystals, none a known magnet or with a U, 83 quadrupole couplings lay typically 10% from the measured ones, but small ones can be far off, and in four salts with nearly degenerate d orbitals Fe's Mössbauer splittings were mostly 1.6 to 3 times too large."}, "notes": ["The gradients are for atoms at rest. Vzz is the tensor's principal value of largest size. A coupling is the size of eQVzz/h, for the isotope's tabulated quadrupole moment Q (Stone, IAEA, INDC(NDS)-0833, 2021). A site's number counts its element's sites in the structure's order.", "Spin–orbit coupling is left out, which can move the gradients at and beside Tl. In our tests it moved some heavy elements' by next to nothing, and Bi's in Bi₂Se₃ by over half.", "We haven't compared a gradient at Tl with measurement, so the known error doesn't cover it.", "The gradients are those of the magnetic state, whose order, uneven filling of the orbitals or slight distortion can give a site a gradient or an asymmetry that the structure's symmetry forbids. Where it makes a site's atoms differ, the largest is given. An NQR line leaves out the hyperfine field of that order, which would split it.", "The remaining notes are on the crystal's structure and ground state.", "In our tests on five chlorides and bromides, the gap in r²SCAN with a U was up to 1.5 eV too narrow.", "r²SCAN+U+rVV10 can choose the wrong magnetic order, or give one to a crystal that really has none."], "caution": "Some of these results are doubtful; see the notes after them.", "values": {"sites": {"Tl": {"Vzz_1e21_V_per_m2": 4.13, "asymmetry": 0.97}, "Ag": {"Vzz_1e21_V_per_m2": 1.34, "asymmetry": 0.58}, "Cr": {"Vzz_1e21_V_per_m2": 0.196, "asymmetry": 0.31, "isotope": "53Cr", "quadrupole_coupling_size_MHz": 0.711, "highest_NQR_line_MHz": 0.361}, "Br1": {"Vzz_1e21_V_per_m2": 27.1, "asymmetry": 0.05, "Vzz_axis": "towards a neighbouring Cr", "isotope": "79Br", "quadrupole_coupling_size_MHz": 202, "highest_NQR_line_MHz": 101}, "Br2": {"Vzz_1e21_V_per_m2": 28.4, "asymmetry": 0.01, "Vzz_axis": "towards a neighbouring Cr", "isotope": "79Br", "quadrupole_coupling_size_MHz": 212, "highest_NQR_line_MHz": 106}, "Br3": {"Vzz_1e21_V_per_m2": 27.3, "asymmetry": 0.17, "Vzz_axis": "towards a neighbouring Cr", "isotope": "79Br", "quadrupole_coupling_size_MHz": 204, "highest_NQR_line_MHz": 103}}}, "structure": {"cell": {"a": 7.225, "b": 7.421, "c": 12.728, "beta": 123.83}, "sites": [["Tl", "4e", 0.2299, 0.0651, 0.7501], ["Ag", "2a", 0, 0, 0], ["Cr", "2d", 0.5, 0, 0.5], ["Br", "4e", 0.18, 0.188, 0.4675], ["Br", "4e", 0.2877, 0.7138, 0.4739], ["Br", "4e", 0.3294, -0.004, 0.2642]], "relaxed_in": "r²SCAN+U+rVV10 (U = 1 eV on Cr)", "starting_structure": "a calculated one from the Alexandria database"}, "ground_state": {"method": "r²SCAN+U+rVV10", "program": "dft", "energy_above_hull_meV_per_atom": 15, "magnetic_order": "antiferromagnetic"}, "notes_on_the_results": {"notes": ["By Löwdin's projections, Br1's p orbital along the axis of Vzz holds 1.68 electrons, and the two across it 1.86 each on average; Br2's p orbital along the axis of Vzz holds 1.67 electrons, and the two across it 1.87 each on average; Br3's p orbital along the axis of Vzz holds 1.68 electrons, and the two across it 1.86 each on average. These counts move charge from anions to cations, so they compare only between sites with like neighbours, and to about 0.03 electron. In our tests an imbalance of under 0.2 electron followed the gradient poorly.", "Where the asymmetry is near 1, Vzz's sign and axis say little."]}, "run_times": {"this_property": ["r²SCAN+U+rVV10 single point with electric field gradients (40 atoms, 36 k-points, spin-polarised): 69 s on 16 vCPUs (Intel Xeon).", "r²SCAN+U+rVV10 single point (40 atoms, 36 k-points, spin-polarised): 3.1 min on 16 vCPUs (Intel Xeon).", "Together these used 68 vCPU-minutes."]}}